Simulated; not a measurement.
{"formula": "Zr2Fe3Sn", "space_group": "P6_3/mmc", "property": "magnetocrystalline anisotropy and orbital moments", "method": {"name": "r²SCAN with spin–orbit coupling, in the projected form, by second variation, summed by tetrahedra, without the spins' canting", "program": "dft", "known_error": "On 20 ferromagnetic metals in our tests, given their measured structures and orders, it had the measured easy direction for 16 and the anisotropy constant within a factor of two for 10, but another order can reverse its sign. r²SCAN has no unique form for spins that can tilt. On 60 random magnets with small cells, in the DFT code but with smearing, older PAW data and coarser k-meshes, the spin–orbit part in its multicollinear form, which we trust less, differed from the projected form's by a median of 21%, and had the other sign for 6."}, "notes": ["The anisotropy is for 0 K, and includes the dipolar energy. We haven't tested the orbital moments against measurements.", "The remaining notes are on the crystal's structure and ground state.", "r²SCAN puts the magnetic metals Cr, Fe and Co too low in energy beside many of their compounds, so one that has been made can seem unstable, most of all where that element is among its competing phases.", "r²SCAN can give a metal moments that are too large, or that the real one lacks, and can choose the wrong order."], "structure": {"cell": {"a": 5.156, "c": 8.599}, "sites": [["Zr", "4f", "1/3", "2/3", 0.0674], ["Fe", "6h", 0.8233, 0.6466, 0.25], ["Sn", "2a", 0, 0, 0]], "relaxed_in": "r²SCAN", "starting_structure": "a guess, made by putting other elements into another crystal's structure, and relaxing or resizing it with learned potentials"}, "values": {"anisotropy_constant_MJ_per_m3": -0.61, "anisotropy_energy_meV_per_magnetic_atom": -0.13, "easy_plane_at_right_angles_to": "c", "direction_is_clear_of_the_k_point_error": true, "field_that_turns_it_out_of_the_plane_T": 2.8, "spin_magnetisation_T": 0.56, "orbital_moments_μB": {"spins along c": {"Zr": -0.023, "Fe": 0.055, "Sn": 0.003}, "spins along a": {"Zr": -0.032, "Fe": 0.066, "Sn": 0.002}}}, "ground_state": {"method": "r²SCAN", "program": "dft", "energy_above_hull_meV_per_atom": 75, "magnetic_order": "ferrimagnetic"}, "notes_on_the_results": {"notes": ["Spin–orbit coupling is added to the collinear state by second variation. In r²SCAN the spin moments within atomic spheres are Zr −0.72, Fe 2.48 μB. The magnetic atoms are taken to be those of Fe.", "The spins lie in the plane at right angles to c. Along c they cost 0.125 meV per magnetic atom more, so K = −0.61 MJ/m³, to within about 0.01 from the k-points and how they are summed.", "In meV per magnetic atom, the energy along a less that along c is made of −0.068 from spin–orbit coupling in second variation with smearing, −0.005 from removing the smearing and −0.052 from the dipolar fields between the atoms (without a sample's shape). Half the change in each element's spin–orbit energy is Zr −0.033, Fe +0.003, Sn −0.040. That splits what two elements cause together equally between them, and would add up to the first part if second order were exact.", "Orbital moments are means over a site's atoms, projected on orthogonalised (Löwdin) atomic orbitals, in second variation, and positive where parallel to the atom's spin.", "As a magnet it has no easy axis, and so no magnetic hardness.", "The dipolar part is summed over the spin density of the run without spin–orbit coupling. It leaves out each atom's field on itself, taking an atom to be all the points that lie nearest to it. With touching spheres as the atoms, it would be −0.049 meV per magnetic atom, in place of −0.052.", "In its projected form, r²SCAN sees the spin density only along the direction that is being tested, so a tilt of the spins away from that direction has no exchange field. Symmetry lets the spins cant when they lie along some of these directions. The projected form leaves out the energy of that canting, which can exceed the whole anisotropy, and reverse its sign.", "The finest k-mesh has 1,960 points. The directions' energies are summed on it by tetrahedra, which have no smearing but converge more slowly with the k-mesh. The density, the spin and orbital moments and the elements' shares have a Gaussian smearing of 0.1 eV. The PAW data and the cutoff, of 561 eV, are the defaults of the DFT code."]}, "run_times": {"this_property": ["r²SCAN single point (12 atoms, 245 k-points, spin-polarised): 40 s on 4 vCPUs (Intel Xeon).", "NumPy and SciPy, dipolar sum over the spin density: 11 s on 4 vCPUs (Intel Xeon).", "r²SCAN single point with force-theorem magnetic anisotropy, continued from the converged state (12 atoms, 245 k-points, 1,960-point k-mesh for the non-self-consistent bands, spin-polarised): 6.6 min on 4 vCPUs (Intel Xeon).", "Together these used 30 vCPU-minutes."]}}